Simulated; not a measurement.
{"formula": "C14H13N3O2S", "space_group": "P-1", "property": "Bader charges", "method": {"name": "r²SCAN+rVV10, with Bader's analysis of the density", "program": "our DFT code", "known_error": "In our tests on over 100 crystals, our DFT code's and VASP's mean charges of an element differed by 0.01 e in the median, and by about 0.3 e at most, in perchlorates, where our DFT code's match a calculation with all the electrons."}, "notes": ["Sites are numbered by element in the order of the structure's list, and are given only where an element's atoms differ by 0.05 e or more.", "A Bader charge is not an oxidation state: in a salt it's usually smaller, and in an alloy it also counts how the atoms share the space.", "Our own script averages the atoms' charges, and gives any maximum of the density on a bond between two like atoms of a non-metal or metalloid to those atoms.", "The remaining notes are on the crystal's structure and ground state.", "In a crystal of molecules, the gap in r²SCAN+rVV10 was typically 35 to 45% narrower than by G₀W₀ in our tests."], "structure": {"cell": {"a": 7.351, "b": 9.475, "c": 10.411, "alpha": 113.67, "beta": 91.67, "gamma": 108.18}, "sites": [["C", "2i", 0.0259, 0.2581, 0.3623], ["C", "2i", 0.0525, 0.2906, 0.1354], ["C", "2i", 0.0473, 0.8172, 0.7976], ["C", "2i", 0.2091, 0.5205, 0.0802], ["C", "2i", 0.2705, 0.3843, 0.8673], ["C", "2i", 0.2809, 0.9383, 0.3621], ["C", "2i", 0.3092, 0.2559, 0.7527], ["C", "2i", 0.3332, 0.5557, 0.9086], ["C", "2i", 0.3559, 0.5686, 0.6762], ["C", "2i", 0.4028, 0.1009, 0.1875], ["C", "2i", 0.412, 0.644, 0.8249], ["C", "2i", 0.4191, 0.6553, 0.597], ["C", "2i", 0.4595, 0.1791, 0.336], ["C", "2i", 0.4676, 0.1898, 0.109], ["H", "2i", 0.0062, 0.6295, 0.5814], ["H", "2i", 0.0287, 0.9357, 0.8526], ["H", "2i", 0.0467, 0.8298, 0.5964], ["H", "2i", 0.1826, 0.2881, 0.3847], ["H", "2i", 0.1414, 0.9213, 0.3064], ["H", "2i", 0.2038, 0.8416, 0.8167], ["H", "2i", 0.2591, 0.9067, 0.4514], ["H", "2i", 0.2563, 0.4423, 0.6232], ["H", "2i", 0.3102, -0.0277, 0.1335], ["H", "2i", 0.3524, 0.8634, 0.2879], ["H", "2i", 0.4012, 0.2986, 0.684], ["H", "2i", 0.3752, 0.5975, 0.4822], ["H", "2i", 0.4237, 0.1302, -0.0059], ["O", "2i", 0.2525, 0.1107, 0.7303], ["O", "2i", 0.4037, 0.1078, 0.4242], ["N", "2i", 0.0971, 0.2371, 0.0092], ["N", "2i", 0.1858, 0.3667, 0.9803], ["N", "2i", 0.2956, 0.6378, 0.0409], ["S", "2i", 0.1202, 0.5072, 0.227]], "relaxed_in": "r²SCAN+rVV10", "starting_structure": "a measured one from the Crystallography Open Database"}, "values": {"mean_charges_e": {"C": 0.29, "H": 0.06, "O": -1.17, "N": -0.94, "S": 0.3}, "charges_of_unlike_sites_e": {"C1": -0.02, "C2": 0.53, "C3": 0.05, "C4": 0.86, "C5": 0.31, "C6": 0.43, "C7": 1.04, "C8": 0.49, "C9": -0.05, "C10": -0.03, "C11": 0.0, "C12": -0.02, "C13": 0.54, "C14": -0.03, "H1": -0.01, "H2": 0.1, "H3": 0.06, "H4": 0.02, "H5": 0.04, "H6": 0.06, "H7": 0.07, "H8": 0.05, "H9": 0.09, "H10": 0.06, "H11": 0.05, "H12": 0.06, "H13": 0.09, "N1": -0.71, "N2": -0.9, "N3": -1.21}, "mean_basin_volumes_Å3": {"C": 9.1, "H": 6.3, "O": 16.7, "N": 13.1, "S": 24.7}}, "ground_state": {"method": "r²SCAN+rVV10", "program": "our DFT code", "energy_above_hull_meV_per_atom": 267, "magnetic_order": "none"}, "notes_on_the_results": {"notes": ["The remaining notes are on the crystal's structure and ground state.", "Its volume ends 7% smaller than in the measured structure from which it began. The calculation leaves out thermal and zero-point expansion."]}, "run_times": {"this_property": ["Our DFT code, r²SCAN+rVV10 single point with Bader charges (66 atoms, 72 k-points): 31 s on 16 vCPUs (AMD EPYC)."]}}